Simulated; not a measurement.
{"formula": "La3CoWO6S3", "space_group": "P6_3/m", "property": "orbital make-up of the electronic states", "method": {"name": "r²SCAN, with Löwdin's projections of the states", "program": "our DFT code", "known_error": "In our tests on 61 crystals, our DFT code and VASP agreed within 0.05 eV on a centre and 1 point on a share nine times in ten, but another choice of orbitals often changes a share by 10 to 60% of itself, and typically moves a centre by 0.1 eV, or by 0.3 for an early metal's d and 0.7 for a metal's p."}, "notes": ["Our DFT code projects the states on free atoms' orbitals, made orthogonal by Löwdin's method, and our own script averages over energy, so counts and shares are approximate.", "A shell's centre is the mean energy of the middle 80% of its filled states, over all its element's atoms, and its marks are the means around their 10% and 90% points. Its count includes its share of the bonds, so a formally empty shell has one too.", "What a shell has below the lowest energy that is counted, as in the 2s bands of N, O and F, is left out, so its count can be short.", "Energies are from the valence-band top, and states are counted down to −12 eV. A shell may have gaps between its marks, so its centre is a mean and needn't be a level. Weight in a distant band can pull a mark far out, and the centre too.", "The shares of the highest filled and the lowest empty state are means over any states that are degenerate with them. Those within 0.3 eV can differ, since a flatter band nearby can outweigh that state.", "The rest of the states lies in shells that aren't named, such as most elements' outer s, or in no orbital, as between the atoms. Most metals' empty p shells aren't projected on, so their neighbours' counts and shares take in part of that weight.", "The d shell of La is wide enough to take in part of the neighbours' states, so its weight in the filled states can be too high.", "The f shell of La is empty in the free atom, so its count is mixed in from other states, and its weight in the filled states depends much on the projection.", "r²SCAN puts the empty f levels of La too low, so their share of the lowest empty states can be too high.", "These states are calculated without spin–orbit coupling, which would split W 5d.", "The remaining notes are on the crystal's structure and ground state.", "The gap in r²SCAN is typically 20 to 30% too narrow, by our tests."], "structure": {"cell": {"a": 9.385, "c": 5.539}, "sites": [["La", "6h", 0.4055, 0.09, 0.25], ["Co", "2b", 0, 0, 0], ["W", "2c", "1/3", "2/3", 0.25], ["O", "12i", 0.1626, 0.5265, 0.0259], ["S", "6h", 0.0441, 0.8318, 0.25]], "relaxed_in": "r²SCAN", "starting_structure": "a calculated one from the Alexandria database"}, "values": {"filled_shells": {"La 5d": {"electrons_per_atom": 1.2, "centre_eV": -3.8, "lower_mark_eV": -5.9, "upper_mark_eV": -1.4}, "La 4f": {"electrons_per_atom": 0.2, "centre_eV": -2.78, "lower_mark_eV": -5.1, "upper_mark_eV": -0.9}, "Co 3d": {"electrons_per_atom": 7.6, "centre_eV": -1.54, "lower_mark_eV": -3.8, "upper_mark_eV": -0.2}, "W 5d": {"electrons_per_atom": 3.0, "centre_eV": -5.8, "lower_mark_eV": -6.2, "upper_mark_eV": -4.5}, "O 2p": {"electrons_per_atom": 4.8, "centre_eV": -3.71, "lower_mark_eV": -5.9, "upper_mark_eV": -2.1}, "S 3p": {"electrons_per_atom": 4.6, "centre_eV": -2.62, "lower_mark_eV": -4.8, "upper_mark_eV": -0.4}}, "shares_within_0.3_eV_of_the_valence_band_top_percent": {"Co 3d": 58, "S 3p": 34, "La 5d": 3, "O 2p": 2, "La 4f": 1, "the rest": 2}, "shares_within_0.3_eV_of_the_conduction_band_bottom_percent": {"Co 3d": 47, "S 3p": 33, "La 5d": 8, "La 4f": 3, "O 2p": 2, "W 5d": 1, "the rest": 5}, "shares_of_the_highest_filled_state_percent": {"Co 3d": 92, "S 3p": 6, "O 2p": 1, "La 5d": 1, "the rest": 1}, "shares_of_the_lowest_empty_state_percent": {"Co 3d": 47, "S 3p": 29, "La 5d": 10, "La 4f": 3, "W 5d": 2, "O 2p": 2, "the rest": 6}}, "ground_state": {"method": "r²SCAN", "program": "our DFT code", "energy_above_hull_meV_per_atom": 0, "magnetic_order": "none"}, "run_times": {"this_property": ["Our DFT code, r²SCAN single point with density of states (28 atoms, 45 k-points, 490-point k-mesh for the density of states): 37 s on 16 vCPUs (AMD EPYC)."]}}